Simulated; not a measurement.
{"formula": "Cr5Al", "space_group": "Cmmm", "property": "relaxed structure and formation energy", "method": {"name": "r²SCAN", "program": "dft", "known_error": "On magnetic metals in our tests, it missed measured formation enthalpies by 0.08 eV per atom and volumes by 2% on average. Its competing phases and elements may have used any of our builds. Put on one zero, their energies agreed within 0.13 meV per atom in nine of ten, but about one magnetic run in fifty ended in another state."}, "notes": ["A learned potential took the relaxation's first steps, and DFT finished it. No distortion of lower symmetry was looked for, except any that an order of spins or orbitals brings, so the crystal may be unstable against one.", "The hull is built from a list of measured and predicted phases of these elements, in the same method. Most of those were relaxed by a learned potential and then loosely by DFT, which in a few left the potential's cell as it was.", "In our tests the cohesive energies of 22 transition metals missed by 0.4 eV per atom on average, and a compound carries its elements' errors in proportion.", "A label such as Cr1 counts that element's sites, in the structure's order.", "The formation energy is relative to antiferromagnetic bcc Cr and fcc Al.", "r²SCAN puts the magnetic metals Cr, Fe and Co too low in energy beside many of their compounds, so one that has been made can seem unstable, most of all where that element is among its competing phases. In our tests, the formation energies of CoSb, Co₂P, Zr₂Co, HfCo₂, FeGe, FeSi and Cr₃Si lay about 0.1 to 0.2 eV per atom above measured ones, but those of Pt's alloys with Cr or Fe (CrPt₃, FePt, FePt₃ and Fe₃Pt) lay about as far below.", "r²SCAN can give a metal moments that are too large, or that the real one lacks, and can choose the wrong order.", "r²SCAN's large moments on Cr made several metals' volumes over 5% too large in our tests."], "caution": "Some of these results are doubtful; see the notes after them.", "structure": {"cell": {"a": 4.22, "b": 12.638, "c": 2.994}, "sites": [["Cr", "2a", 0, 0, 0], ["Cr", "4i", 0, 0.3295, 0], ["Cr", "4j", 0, 0.1643, 0.5], ["Al", "2c", 0.5, 0, 0.5]], "relaxed_in": "r²SCAN", "before_relaxation": {"source": "a calculated one from the Alexandria database", "space_group": "Cmmm", "cell": {"a": 4.144, "b": 12.352, "c": 2.941}, "sites": [["Cr", "2a", 0, 0, 0], ["Cr", "4i", 0, 0.3267, 0], ["Cr", "4j", 0, 0.1639, 0.5], ["Al", "2c", 0.5, 0, 0.5]]}}, "values": {"formation_energy_eV_per_atom": -0.076, "energy_above_hull_meV_per_atom": 19, "cohesive_energy_eV_per_atom": 3.58, "band_gap_eV": 0.0, "states_at_fermi_level_per_eV_per_atom": 0.015, "unenhanced_sommerfeld_coefficient_mJ_per_K2_per_mol_of_atoms": 0.04, "density_g_per_cm3": 5.97, "volume_Å3_per_atom": 13.31, "magnetic_order": "ferrimagnetic", "kind_of_order_is_decided_in_this_method": true, "net_moment_μB_per_formula_unit": 2.99, "dimensions_of_bonding": 3, "is_polar": false, "nearest_neighbours_Å": {"Cr–Cr": 2.56, "Cr–Al": 2.59}, "neighbours": {"Cr1": "10 Cr (4 at 2.56, 2 at 2.99 and 4 at 3.02 Å) and 4 Al at 2.59 Å", "Cr2": "12 Cr (6 at 2.57 to 2.59 and 6 at 2.91 to 3.02 Å) and 2 Al at 2.62 Å", "Cr3": "12 Cr (8 at 2.56 to 2.59 and 4 at 2.99 to 3.02 Å) and 2 Al at 2.96 Å", "Al": "12 Cr (4 at 2.59, 4 at 2.62 and 4 at 2.96 Å) and 2 Al at 2.99 Å"}, "lowest_mixture_of_other_formulas": [{"formula": "Cr4Al", "space_group": "I4/m", "share_of_atoms": 0.833, "formation_energy_eV_per_atom": -0.113, "structure_is_from": "Alexandria"}, {"formula": "Cr", "share_of_atoms": 0.167}], "energy_above_that_mixture_meV_per_atom": 19}, "notes_on_the_results": {"notes": ["The states at the Fermi level are averaged over about 0.1 eV. The mesh of k-points doesn't resolve so few, so they and the Sommerfeld coefficient are only rough.", "Another structure of this formula, one from Alexandria in space group P4/mmm, lies 12 meV per atom above the crystal.", "It has no gap, as the valence and conduction bands overlap, by at least 0.03 eV."]}, "run_times": {"relaxation_and_ground_state": ["The learned potential PET-OMat, first guess at the structure, which DFT may not use (6 atoms): 11 s on 4 vCPUs (AMD EPYC).", "r²SCAN single point (6 atoms, 120 k-points, spin-polarised): 13 s on 4 vCPUs (AMD EPYC).", "r²SCAN relaxation, 3 runs (spin-polarised): from 15 s (6 atoms, 486 k-points, 7 steps) to 35 s (12 atoms, 270 k-points, 11 steps) on 16 vCPUs (Intel Xeon), summing to 68 s.", "r²SCAN single point, 15 runs (6 atoms): from 5 s (560 k-points, light settings) to 42 s (560 k-points, spin-polarised, light settings) on 4 vCPUs, summing to 5.8 min.", "r²SCAN single point, 20 runs (12 atoms, spin-polarised): from 6 s (280 k-points, light settings) to 31 s (336 k-points, light settings) on 16 vCPUs, summing to 5.4 min.", "r²SCAN single point with band energies, 3 runs (6 atoms, 1,080 k-points, spin-polarised): from 17 s (bands at 432 k-points) to 32 s (bands at 700 k-points) on 16 vCPUs (Intel Xeon), summing to 67 s.", "r²SCAN single point with band energies, 2 runs (6 atoms, 1,080 k-points, spin-polarised): 37 s (bands at 16 k-points) and 38 s (bands at 15 k-points) on 4 vCPUs (Intel Xeon).", "Together these used 2.5 vCPU-hours."]}}